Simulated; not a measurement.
{"formula": "BaAg2In10", "space_group": "Fmmm", "property": "electric field gradients and quadrupole couplings", "method": {"name": "r²SCAN", "program": "dft", "known_error": "In our tests on 74 crystals, 83 quadrupole couplings of various elements lay typically 10% from the measured ones, and within 25% four times in five, though small ones can be far off."}, "notes": ["The gradients are for atoms at rest. Vzz is the tensor's principal value of largest size. A coupling is the size of eQVzz/h, for the isotope's tabulated quadrupole moment Q (Stone, IAEA, INDC(NDS)-0833, 2021). A site's number counts its element's sites in the structure's order.", "Spin–orbit coupling is left out, which can move the gradients at and beside In. In our tests it moved some heavy elements' by next to nothing, and Bi's in Bi₂Se₃ by over half."], "caution": "Some of these results are doubtful; see the notes after them.", "values": {"sites": {"Ba": {"Vzz_1e21_V_per_m2": 4.06, "asymmetry": 0.97, "isotope": "137Ba", "quadrupole_coupling_size_MHz": 23.2, "highest_NQR_line_MHz": 13.3}, "Ag": {"Vzz_1e21_V_per_m2": -3.61, "asymmetry": 0.62}, "In1": {"Vzz_1e21_V_per_m2": 8.6, "asymmetry": 0.98, "isotope": "115In", "quadrupole_coupling_size_MHz": 161, "highest_NQR_line_MHz": 24.5}, "In2": {"Vzz_1e21_V_per_m2": 2.61, "asymmetry": 0.29, "Vzz_axis": "at 73° to its shortest bond (to Ag)", "isotope": "115In", "quadrupole_coupling_size_MHz": 48.7, "highest_NQR_line_MHz": 8.06}, "In3": {"Vzz_1e21_V_per_m2": -7.34, "asymmetry": 0.0, "Vzz_axis": "along b", "isotope": "115In", "quadrupole_coupling_size_MHz": 137, "highest_NQR_line_MHz": 22.8}}}, "structure": {"cell": {"a": 5.848, "b": 13.707, "c": 16.967}, "sites": [["Ba", "4a", 0, 0, 0], ["Ag", "8d", 0.25, 0, 0.25], ["In", "8e", 0.25, 0.25, 0], ["In", "16m", 0, 0.1106, 0.3769], ["In", "16m", 0, 0.1706, 0.1847]], "relaxed_in": "r²SCAN", "starting_structure": "a calculated one from the Alexandria database"}, "ground_state": {"method": "r²SCAN", "program": "dft", "energy_above_hull_meV_per_atom": 55, "magnetic_order": "none"}, "notes_on_the_results": {"notes": ["At In2, a coarser mesh of k-points changes the gradient by 8%.", "By Löwdin's projections, In1's p orbital along the axis of Vzz holds 0.53 electrons, and the two across it 0.65 each on average; In2's p orbital along the axis of Vzz holds 0.64 electrons, and the two across it 0.70 each on average; In3's p orbital along the axis of Vzz holds 0.72 electrons, and the two across it 0.57 each on average. These counts move charge from anions to cations, so they compare only between sites with like neighbours, and to about 0.03 electron. In our tests an imbalance of under 0.2 electron followed the gradient poorly.", "At Ba and Ag, a coarser mesh of k-points may change the gradient by up to a quarter, or by 0.04 × 10²¹ V/m² where it is small.", "Where the asymmetry is near 1, Vzz's sign and axis say little."]}, "run_times": {"this_property": ["r²SCAN single point with electric field gradients, 2 runs (13 atoms): 7 s (324 k-points) and 47 s (648 k-points) on 16 vCPUs.", "r²SCAN single point (13 atoms, 324 k-points): 23 s on 16 vCPUs (Intel Xeon).", "Together these used 21 vCPU-minutes."]}}